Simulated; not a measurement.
{"material": "amorphous SiO₂/largely crystalline HfO₂ with an oxide layer of 50% Ca and 50% Ga", "family": "dipole layers between amorphous silica and largely crystalline hafnia", "design": {"dopant": "Ca", "codopant": "Ga", "share": 50}, "added_cations_1e14_per_cm2": {"Ca": 3.63, "Ga": 3.63}, "method": "Learned potentials made this structure. NEP89 quenched the two films, and PET-MAD relaxed them, and then, with every mass set to 25 u, melted the middle of the stack at 5000 K, held it at 3200 K for 4.5 ps, cooled it to 1400 K in 9 ps and then to 100 K, and relaxed it. r²SCAN at 500 eV (PAW, Γ point, dipole correction) then relaxed it for up to 12 steps, towards 0.12 eV/Å. Atoms tagged 0 stayed where the potentials put them, and those tagged 2 moved as one body. The undoped stacks' and crystalline oxides' values were calculated beforehand in the DFT code, with the same PAW files. A threshold shift is the vacuum step of a blank, which is the same stack with a layer of HfO₂, less this stack's.", "check_against_measurements": "This method missed its check: for six elements, differences between mean shifts were 0.32 V off, where 0.25 was allowed and predicting no change gives 0.44. That supports a large change's direction, and not its size. The other quantities are unchecked. No measured shift was compared for Ca. No measured shift was compared for Ga.", "limits": "There is no silicon channel, gate metal or fixed charge, and the layer was put at the interface by hand. The potentials have no explicit long-range electrostatics. PET-MAD's energies favour large dipoles more than r²SCAN's do, so it probably exaggerates differences between layers. The slab's free faces can set its gap. The melt's height is fixed by an assumed volume for each oxide, which the added thickness mostly repeats.", "note": "This is one small glass. Its step scatters from glass to glass by 0.6 to 1.2 V, depending on the layer, so only the mean of many is a prediction. A state's shares are as the DFT code divides it among the atoms, and another division would give other shares.", "zero_of_the_shifts": "The blank only adds HfO₂ to HfO₂, which should shift nothing, yet its vacuum step lies 0.26 ± 0.05 V from that of the stack with no layer, for an unknown cause. So the zero of these shifts is unsure by about that much, and those from the blank were mostly more negative than the measured ones.", "threshold_shift_of_all_cells_V": {"mean": -0.454, "standard_error": 0.081, "cells": 127, "mean_from_the_stack_with_no_layer": -0.193}, "r2SCAN": {"vacuum_step_hafnia_less_silica_eV": -1.115, "slab_gap_eV": 4.06, "highest_filled_state_shares": {"O": 0.94, "Si": 0.05, "Hf": 0.01, "Ga": 0.0, "Ca": 0.01}, "lowest_empty_state_shares": {"O": 0.55, "Si": 0.03, "Hf": 0.25, "Ga": 0.12, "Ca": 0.05}, "threshold_shift_V": 0.147, "largest_force_left_eV_per_angstrom": 0.497, "dopants": {"Ca": {"effective_coordination_number": 4.39, "oxygen_bond_angstrom": 2.316, "share_of_its_oxygens_on_Si": 0.35, "share_of_its_oxygens_on_Hf": 0.88}, "Ga": {"effective_coordination_number": 4.45, "oxygen_bond_angstrom": 1.909, "share_of_its_oxygens_on_Si": 0.0, "share_of_its_oxygens_on_Hf": 1.0}}, "Si_O_Si_bridges": 44, "oxygens_on_one_Si": 8, "O_O_bonds": 0}, "structure_from_the_learned_potentials": {"cell_angstrom": [10.5, 10.5, 29.0], "elements": "O O O Si O O Si O O Si Si Si O O Si Si O Si O Si O Si Si Si O O Si O Si O O O Si Si O O Si O O Si O O Si O O O O O O O O O O Si O Si Si O O Si O O O O O O O O Si O O O O Hf Hf O O O O O O O O Hf Hf O O Hf O O O Hf O O O O Hf Hf O O O O Hf O Hf O O O Hf O Hf Hf O O O O O Hf Hf Hf O O O Hf Hf O O Hf O Hf O O O Hf O Hf O O O O Hf O Hf O O Ga Ga O O Ga Ca Ca O Ga O O Ca O Ca O O O", "tags": "011011110011110001000010000011011101011110111101000011001110011110001010212112212221211212111111112222111222212212111221122122111222221121122211111111111111111111", "positions_angstrom": [[9.99, 1.163, 5.534], [6.466, 1.782, 10.459], [2.426, 7.247, 13.509], [6.334, 0.602, 7.323], [10.461, 8.575, 9.469], [7.19, 5.662, 13.095], [7.712, 5.434, 14.644], [8.474, 9.908, 13.823], [8.33, 4.993, 8.026], [7.31, 4.896, 9.29], [10.432, 1.756, 9.467], [4.072, 8.688, 9.859], [7.804, 10.091, 11.22], [0.175, 3.001, 10.52], [10.016, 8.405, 7.914], [2.273, 7.023, 7.144], [2.165, 5.665, 6.246], [8.054, 6.216, 11.828], [5.89, 4.426, 8.61], [10.462, 2.546, 6.323], [2.137, 4.033, 8.315], [7.879, 7.685, 6.1], [3.432, 3.741, 11.754], [8.198, 4.75, 6.409], [9.816, 9.944, 7.413], [5.176, 10.099, 6.771], [4.969, 8.501, 6.993], [7.59, 0.715, 6.305], [6.045, 2.357, 11.908], [7.214, 6.117, 10.4], [8.616, 7.689, 7.538], [5.039, 3.603, 11.546], [9.842, 4.398, 10.513], [7.718, 9.216, 12.556], [2.608, 6.528, 8.669], [8.326, 3.904, 10.112], [9.007, 10.452, 6.088], [2.7, 2.306, 11.781], [2.814, 4.834, 10.725], [7.535, 0.664, 10.052], [1.376, 8.929, 11.604], [3.49, 7.952, 6.549], [2.702, 8.287, 12.332], [8.357, 7.764, 12.218], [8.946, 1.271, 9.701], [5.22, 1.107, 12.678], [8.546, 9.016, 5.337], [9.462, 5.375, 11.785], [6.987, 0.029, 8.688], [0.841, 7.789, 7.193], [8.214, 6.169, 5.566], [1.482, 3.083, 5.962], [4.886, 9.863, 10.665], [4.936, 10.068, 12.285], [6.249, 7.796, 6.255], [5.566, 3.624, 7.211], [1.976, 5.206, 9.404], [6.125, 9.117, 12.929], [0.916, 0.548, 9.882], [2.477, 4.132, 6.73], [10.492, 2.224, 7.905], [5.466, 2.559, 16.411], [2.634, 9.242, 9.313], [3.672, 7.675, 11.115], [7.222, 2.686, 12.878], [5.664, 2.043, 7.523], [4.088, 3.887, 6.583], [4.992, 8.235, 8.582], [1.198, 9.468, 10.069], [6.736, 4.058, 6.162], [0.374, 5.384, 9.688], [9.41, 3.754, 5.979], [3.463, 0.384, 21.65], [8.635, 0.524, 19.519], [2.05, 5.641, 22.135], [2.164, 2.115, 20.0], [2.22, 9.209, 20.052], [8.671, 2.143, 23.614], [8.673, 9.138, 23.615], [2.453, 5.644, 19.731], [0.935, 0.392, 21.849], [6.186, 3.893, 21.85], [0.614, 9.142, 23.661], [5.984, 5.668, 17.413], [9.967, 0.391, 23.242], [10.043, 5.588, 19.417], [2.167, 7.764, 17.898], [2.052, 9.141, 22.135], [4.679, 2.07, 19.699], [8.672, 5.643, 23.617], [10.23, 7.927, 18.45], [8.831, 3.934, 19.483], [0.447, 9.266, 15.877], [9.951, 2.153, 19.898], [1.17, 3.588, 15.076], [7.396, 0.697, 17.959], [3.475, 7.624, 19.476], [6.178, 2.319, 18.292], [8.715, 7.386, 21.657], [3.421, 9.139, 23.608], [8.715, 0.387, 21.658], [0.613, 2.142, 23.662], [2.116, 2.304, 13.707], [4.752, 9.189, 19.724], [9.812, 3.882, 15.889], [6.187, 0.394, 21.849], [3.462, 3.888, 21.651], [0.934, 3.891, 21.847], [4.715, 7.391, 23.236], [7.571, 5.55, 20.09], [7.303, 9.142, 22.142], [2.05, 2.142, 22.134], [7.814, 9.132, 19.902], [5.861, 2.142, 23.663], [0.69, 0.957, 13.498], [7.509, 3.948, 17.912], [3.164, 1.405, 15.024], [4.714, 0.39, 23.235], [9.967, 3.891, 23.241], [0.835, 1.871, 18.48], [4.865, 7.101, 18.148], [0.936, 7.391, 21.848], [6.188, 7.393, 21.851], [3.476, 3.745, 19.544], [4.715, 3.891, 23.235], [5.862, 5.641, 23.663], [7.439, 7.063, 17.874], [10.044, 0.178, 14.794], [5.084, 4.326, 18.661], [7.302, 2.142, 22.141], [3.42, 2.14, 23.605], [3.422, 5.643, 23.606], [0.615, 5.64, 23.661], [9.967, 7.39, 23.24], [2.154, 0.339, 17.901], [8.614, 7.219, 19.461], [3.464, 7.387, 21.65], [7.46, 2.234, 20.018], [0.917, 5.536, 16.73], [8.712, 3.89, 21.658], [7.302, 5.642, 22.143], [5.861, 9.144, 23.662], [3.582, 0.278, 19.493], [3.96, 5.292, 16.116], [6.447, 6.064, 15.443], [0.927, 9.264, 17.744], [3.857, 1.618, 16.628], [9.412, 1.841, 15.601], [3.183, 4.204, 13.306], [0.903, 6.384, 18.413], [4.416, 5.941, 14.076], [6.22, 9.104, 18.072], [3.552, 9.56, 12.938], [2.404, 4.461, 16.333], [10.196, 0.172, 18.296], [2.632, 3.06, 17.621], [0.689, 7.134, 15.021], [7.903, 3.904, 15.142], [7.025, 1.895, 14.862], [9.258, 5.877, 14.99], [10.193, 3.407, 17.766], [4.741, 0.453, 17.746]]}, "structure_after_r2SCAN": {"cell_angstrom": [10.5, 10.5, 29.0], "elements": "O O O Si O O Si O O Si Si Si O O Si Si O Si O Si O Si Si Si O O Si O Si O O O Si Si O O Si O O Si O O Si O O O O O O O O O O Si O Si Si O O Si O O O O O O O O Si O O O O Hf Hf O O O O O O O O Hf Hf O O Hf O O O Hf O O O O Hf Hf O O O O Hf O Hf O O O Hf O Hf Hf O O O O O Hf Hf Hf O O O Hf Hf O O Hf O Hf O O O Hf O Hf O O O O Hf O Hf O O Ga Ga O O Ga Ca Ca O Ga O O Ca O Ca O O O", "tags": "011011110011110001000010000011011101011110111101000011001110011110001010212112212221211212111111112222111222212212111221122122111222221121122211111111111111111111", "positions_angstrom": [[9.99, 1.163, 5.534], [6.477, 1.709, 10.548], [2.207, 7.219, 13.393], [6.334, 0.602, 7.323], [10.438, 8.581, 9.466], [6.968, 5.605, 12.933], [7.32, 5.451, 14.537], [8.294, 9.959, 13.792], [8.33, 4.993, 8.026], [7.31, 4.896, 9.29], [10.416, 1.768, 9.469], [4.016, 8.671, 9.83], [7.794, 9.958, 11.145], [0.166, 3.011, 10.546], [10.016, 8.405, 7.914], [2.273, 7.023, 7.144], [2.165, 5.665, 6.246], [7.988, 6.213, 11.82], [5.89, 4.426, 8.61], [10.462, 2.546, 6.323], [2.137, 4.033, 8.315], [7.879, 7.685, 6.1], [3.484, 3.608, 11.659], [8.198, 4.75, 6.409], [9.816, 9.944, 7.413], [5.176, 10.099, 6.771], [4.969, 8.501, 6.993], [7.59, 0.715, 6.305], [6.064, 2.214, 12.027], [7.23, 6.148, 10.347], [8.616, 7.689, 7.538], [5.103, 3.511, 11.694], [9.834, 4.416, 10.537], [7.64, 9.185, 12.542], [2.608, 6.528, 8.669], [8.329, 3.905, 10.106], [9.007, 10.452, 6.088], [2.705, 2.205, 11.54], [2.989, 4.78, 10.635], [7.545, 0.62, 10.068], [1.333, 9.014, 11.566], [3.49, 7.952, 6.549], [2.592, 8.282, 12.285], [8.32, 7.725, 12.296], [8.94, 1.274, 9.724], [5.097, 1.026, 12.716], [8.546, 9.016, 5.337], [9.402, 5.364, 11.812], [6.987, 0.029, 8.688], [0.841, 7.789, 7.193], [8.214, 6.169, 5.566], [1.482, 3.083, 5.962], [4.778, 9.855, 10.659], [4.85, 9.999, 12.282], [6.249, 7.796, 6.255], [5.566, 3.624, 7.211], [2.026, 5.194, 9.418], [6.042, 9.026, 12.846], [0.923, 0.572, 9.827], [2.477, 4.132, 6.73], [10.492, 2.224, 7.905], [4.503, 2.523, 15.959], [2.592, 9.22, 9.252], [3.582, 7.657, 11.082], [7.237, 2.366, 13.044], [5.664, 2.043, 7.523], [4.088, 3.887, 6.583], [4.992, 8.235, 8.582], [1.174, 9.498, 10.023], [6.736, 4.058, 6.162], [0.436, 5.388, 9.783], [9.41, 3.754, 5.979], [2.324, 0.454, 21.212], [7.58, 0.575, 19.065], [0.911, 5.71, 21.697], [1.025, 2.206, 19.518], [1.1, 9.272, 19.575], [7.532, 2.212, 23.177], [7.534, 9.208, 23.178], [1.383, 5.695, 19.365], [-0.204, 0.461, 21.412], [5.047, 3.962, 21.412], [-0.526, 9.211, 23.224], [5.174, 5.681, 17.162], [8.828, 0.46, 22.804], [9.011, 5.677, 19.113], [1.319, 7.77, 17.473], [0.912, 9.21, 21.698], [3.58, 2.137, 19.395], [7.533, 5.712, 23.179], [9.366, 7.9, 18.075], [7.808, 4.015, 19.059], [0.03, 9.315, 15.567], [8.834, 2.198, 19.341], [0.795, 3.839, 14.535], [6.464, 0.865, 17.419], [2.511, 7.674, 19.094], [5.059, 2.387, 17.967], [7.576, 7.455, 21.22], [2.282, 9.208, 23.17], [7.576, 0.456, 21.221], [-0.526, 2.211, 23.225], [1.571, 2.379, 13.214], [3.68, 9.286, 19.346], [9.536, 4.085, 15.581], [5.048, 0.463, 21.412], [2.323, 3.958, 21.214], [-0.205, 3.96, 21.409], [3.576, 7.46, 22.799], [6.472, 5.658, 19.588], [6.164, 9.212, 21.705], [0.91, 2.212, 21.697], [6.75, 9.207, 19.459], [4.722, 2.211, 23.226], [0.046, 1.205, 12.914], [6.455, 3.95, 17.535], [2.011, 1.197, 14.698], [3.575, 0.46, 22.798], [8.828, 3.96, 22.803], [-0.279, 1.895, 17.897], [4.011, 7.074, 17.994], [-0.203, 7.46, 21.411], [5.049, 7.462, 21.414], [2.382, 3.768, 19.125], [3.576, 3.96, 22.798], [4.722, 5.71, 23.226], [6.539, 7.232, 17.435], [9.891, 0.356, 14.539], [4.034, 4.313, 18.255], [6.162, 2.212, 21.704], [2.281, 2.209, 23.168], [2.283, 5.712, 23.169], [-0.524, 5.709, 23.224], [8.828, 7.46, 22.803], [1.192, 0.442, 17.491], [7.644, 7.312, 19.044], [2.325, 7.456, 21.213], [6.348, 2.25, 19.603], [0.417, 5.513, 16.452], [7.573, 3.959, 21.221], [6.163, 5.711, 21.706], [4.722, 9.213, 23.225], [2.501, 0.37, 19.106], [3.457, 5.459, 15.79], [5.95, 5.951, 15.211], [0.092, 9.278, 17.532], [2.893, 1.573, 16.197], [9.507, 1.89, 15.728], [2.993, 4.083, 13.136], [-0.013, 6.352, 18.103], [4.145, 5.911, 13.735], [5.182, 9.137, 17.688], [3.492, 9.464, 12.969], [1.96, 4.521, 15.915], [9.224, 0.099, 17.992], [1.788, 3.072, 17.127], [0.414, 7.26, 14.889], [7.609, 3.928, 15.026], [6.584, 1.943, 15.116], [8.823, 6.014, 14.874], [9.324, 3.745, 17.511], [3.787, 0.551, 17.439]]}, "run_times": ["melt and quench of 2 cells with the learned potential PET-MAD, 64 runs (162 atoms): 1,924 to 5,153 s each on 4 vCPUs (AMD EPYC, Intel Xeon).", "r²SCAN relaxation, 127 runs (162 atoms): 104 to 951 s each on 16 vCPUs (AMD EPYC, Intel Xeon).", "HSE06 single point, 4 runs (162 atoms): 453 to 1,264 s each on 16 vCPUs (AMD EPYC, Intel Xeon)."]}